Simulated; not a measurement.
{"subject": "β-Ga₂O₃ with S on 2.78% of the O sites (1.6×10²¹ cm⁻³)", "series": ["Dopants on 2.78% of the O sites of β-Ga₂O₃ (1.6×10²¹ cm⁻³)", "S on O in β-Ga₂O₃"], "host": {"name": "β-Ga₂O₃", "space_group": "C2/m", "conventional_vectors_ang": {"a": [12.256, 0.0, 0.005], "b": [0.0, 3.04, 0.0], "c": [-1.389, 0.0, 5.641]}, "about": "Its lattice was relaxed beforehand in our DFT code, with r²SCAN.", "conduction_edge_at": "Γ", "valence_edge_at": "a point 0.70 Å⁻¹ from Γ"}, "cell": {"about": "One neutral dopant in a periodic cell with the undoped lattice, so the dopants form an ordered array, all of them substitutional, with no pairs, clusters or compensating defects. It doesn't show whether so much can be dissolved, or how much of it would be active in a real sample. In particular, one neutral dopant can't form a negative DX centre by taking another's electron.", "formula": "Ga24O35S", "nearest_dopants_apart_ang": 8.7, "vectors_ang": [[4.74, 4.56, 5.643], [-4.74, 4.56, -5.643], [-7.517, 4.56, 5.638]]}, "structure": {"method": "r²SCAN in VASP 6.6.1 (our patched build), on a k-mesh of 3×3×3, through Γ, with our own optimiser. PBEsol first relaxed 8 starts with no symmetry in a cell of 60 atoms: the dopant on each of the 3 distinct sites, and on the best one or two, with its neighbours moved out or in, with a bond broken in either of two ways, and shaken. r²SCAN then relaxed the lowest few there, each with the symmetry that it nearly had, and the best once more with no symmetry and a bond stretched. A form with less symmetry is taken only if it's lower by about 0.03 eV. In r²SCAN, a dopant whose valence differs from the replaced atom's began with a moment, and unless one is given lost it, or was lower without it. A hybrid's own relaxation, which wasn't run, might trap a carrier that this leaves free.", "site": "O 4i, beside 3 Ga (1 of them tetrahedral)", "point_group": "m", "keeps_the_site's_symmetry": true, "dopant's_move_ang": 0.45, "bonds_ang": ["Ga 2.168", "Ga 2.267", "Ga 2.267"], "the_replaced_atom's_bonds_ang": ["Ga 1.836", "Ga 1.945", "Ga 1.945"], "atoms_near_the_dopant_ang": ["S 0.000 0.000 0.000", "Ga -1.003 0.000 -1.922", "Ga -0.828 -1.604 1.370", "Ga -0.828 1.604 1.370", "O 1.114 1.570 2.047", "O 1.114 -1.570 2.047", "O 2.054 1.553 -1.141", "O 2.054 -1.552 -1.141", "O -0.955 0.000 2.695", "Ga 2.394 1.524 0.674", "Ga 2.394 -1.524 0.674", "O 0.442 0.000 -3.068", "O -0.429 3.072 0.142", "O -0.429 -3.072 0.142", "O -1.936 1.555 -1.967", "O -1.936 -1.555 -1.967", "O -2.706 -1.523 0.941", "O -2.706 1.524 0.941", "Ga 2.312 0.000 -2.281", "Ga 0.931 0.000 3.396", "O 3.394 0.000 0.968", "Ga -0.900 -3.042 -1.632", "Ga -0.900 3.042 -1.632", "Ga -3.702 0.000 0.665"]}, "lattice_strain": {"method": "r²SCAN in VASP 6.6.1 (our patched build): the doped cell's stress, less the undoped cell's and corrected for the plane waves' cutoff and the forces left on its atoms, over the host's stiffness. This is the strain that would free the cell, to first order, averaged over the dopant's orientations. It includes the free carriers' own effect. The bands below are at the undoped lattice, and the gap's further change is the undoped host's under this strain, in r²SCAN.", "known_error": "Against measured lattices, for 17 dopants in Si, Ge, diamond, GaAs, GaSb and two oxides, the median error in the strain over the dopants' density was 0.25 Å³, or 9%, with every sign right, which passed our check. In those oxides, Nb's in SrTiO₃ was 1% too large, and Sn's in In₂O₃ 37% too small. It has no layered host.", "mean_linear_strain_percent": 0.584, "by_axis_percent": {"along a": 0.126, "along b": 0.599, "normal to a and b": 1.025}, "linear_strain_over_the_dopants'_density_ang3": 3.68, "gap's_further_change_eV": -0.141}, "bands": {"method": "Each method is a self-consistent run in VASP 6.6.1 (our patched build) on the structure above, with a Gaussian smearing of 0.08 eV and no spin–orbit coupling. Our own script unfolds its orbitals by projecting them on the host's Bloch states. A doped cell's band edge is where most of the weight of the host's edge state has gone, so the dopant's own states may lie in the gap beyond it. Where the dopant splits degenerate states, an edge or valley is the mean of those that fold onto one k-point of the cell. Changes are from the same cell with no dopant, and an edge's own shift is against the mean potential at the cores of the host's atoms beyond the dopant's neighbours. A share on an atom is that of the weight within all the atoms' spheres. Carriers count as free where over half of their orbital (or 35%, if that gives a whole number of them) lies on the host's few states nearest the edge, or nearly all on its nearest dozen, and the edge itself holds some. Two filled orbitals that share one such state evenly count as one. The plane waves reach 430 eV, with the PAW files Ga_d_GW, O_GW and S_GW. The array folds host states near the conduction edge onto each other, and the dopant's self-consistent potential mixes them. The scattering potential is the root-mean-square matrix element between those that first become nearly level, about 1.21 eV from the edge and 0.67 Å⁻¹ apart, times the cell's volume. Where a second band is nearly level at the same wavevector, the mean includes the element with it too, which may be zero by symmetry. In the Born approximation the rate of scattering between them goes as its square. It isn't a mobility, and says nothing of scattering between other states. It's left out where the dopant mixes them strongly with further levels. Levels are from the doped cell's valence edge, and their ranges are over the k-points that were run. The dopant's own are the states with over a quarter of their weight on it, within the energies that were looked at. For these levels, an edge that isn't well defined is taken as the undoped cell's, aligned by the potential at the cores, or, in a cell with no free carriers or partly filled band, as its lowest empty level, if that is higher.", "known_error": "For 11 isovalent dopants in tetrahedral hosts and In₂O₃, HSE06's change of gap, with the lattice free, always had the measured sign, and a median error of 0.02 eV, or 18% (15 to 34% in the meta-GGAs). It missed our check on the differences between one host's dopants. In our tests on F in ZnO and Al in Si, a cutoff of 620 eV with finer grids moved the meta-GGAs' change of gap, Fermi level and mass by at most 1%. For Al in 54 atoms of Si, a finer k-mesh moved HSE06's by 3%, 1% and under 1%. The array's shape matters. For 147 dopants in two shapes of cell, scaled to one concentration, r²SCAN's change of gap differed by a median of 0.012 eV (28% of it), and for one in ten by over 0.04 eV, or more than its own size. ", "HSE06, a screened hybrid": {"k_mesh": "2×2×2, shifted off Γ", "spin": "It was run without spin.", "outcome": "It gives no free carriers.", "undoped_gap_eV": 4.149, "conduction_edge": {"shift_eV": 0.132, "weight_kept_percent": 97, "on_the_dopant_percent": 1.7}, "valence_edge": {"note": "It isn't well defined, since the dopant spreads its weight over levels that lie well apart.", "split_between": [{"shift_eV": -0.127, "weight_percent": 68}, {"shift_eV": 0.687, "weight_percent": 19}]}, "gap_between_the_cell's_filled_and_empty_bands_at_the_k_points_run_eV": 3.595, "conduction_band_at_the_level_that_one_electron_for_each_dopant_would_reach": {"slope_over_the_undoped_band's": 1.01, "with_only_the_seven_nearest_put_down_to_the_array": 1.0, "with_the_array's_own_slowing": 0.99, "weight_kept_percent": 96, "on_the_dopant_percent": 1.8, "mostly_in_its_shell": "s", "on_the_replaced_atom_when_undoped_percent": 1.5}, "scattering_potential_for_electrons_eV_ang3": 14.0, "impurity_bands_in_the_gap": [{"mean_eV": 0.1, "range_eV": [0.02, 0.35], "filled_percent": 100, "on_the_dopant_percent": 22, "on_its_neighbours_percent": 9, "can_hold_electrons": 2}, {"range_at_its_few_k_points_eV": [0.33, 0.69], "on_the_dopant_percent": 36, "on_its_neighbours_percent": 8, "can_hold_electrons": 4}], "dopant's_own_levels": [{"shell": "p", "lies": "in the gap", "mean_eV": 0.55, "range_eV": [0.33, 0.67], "filled_percent": 100, "on_the_dopant_percent": 37}], "energies_looked_at_eV": [-1.2, 7.8], "notes": ["Its k-mesh is too coarse to give a wide band's mean level or filling, and may part one such band into several entries."]}, "r²SCAN, a meta-GGA": {"k_mesh": "4×4×4, shifted off Γ", "spin": "It was run without spin.", "outcome": "It gives no free carriers.", "undoped_gap_eV": 2.964, "conduction_edge": {"shift_eV": 0.137, "weight_kept_percent": 97, "on_the_dopant_percent": 1.6}, "valence_edge": {"note": "It isn't well defined, since the dopant spreads its weight over levels that lie well apart.", "split_between": [{"shift_eV": -0.153, "weight_percent": 55}, {"shift_eV": 0.148, "weight_percent": 8}, {"shift_eV": 0.465, "weight_percent": 27}]}, "gap_between_the_cell's_filled_and_empty_bands_at_the_k_points_run_eV": 2.636, "conduction_band_at_the_level_that_one_electron_for_each_dopant_would_reach": {"slope_over_the_undoped_band's": 1.0, "with_only_the_seven_nearest_put_down_to_the_array": 1.0, "with_the_array's_own_slowing": 0.99, "weight_kept_percent": 96, "on_the_dopant_percent": 1.7, "mostly_in_its_shell": "p", "on_the_replaced_atom_when_undoped_percent": 1.5}, "scattering_potential_for_electrons_eV_ang3": 15.0, "impurity_bands_in_the_gap": [{"mean_eV": 0.33, "range_eV": [0.15, 0.46], "filled_percent": 100, "on_the_dopant_percent": 31, "on_its_neighbours_percent": 7, "can_hold_electrons": 4}], "dopant's_own_levels": [{"shell": "p", "lies": "in the gap", "mean_eV": 0.34, "range_eV": [0.17, 0.46], "filled_percent": 100, "on_the_dopant_percent": 31}], "energies_looked_at_eV": [-1.2, 6.6]}, "TASK, a meta-GGA made for band gaps": {"k_mesh": "4×4×4, shifted off Γ", "spin": "It was run without spin.", "outcome": "It gives no free carriers.", "undoped_gap_eV": 4.058, "conduction_edge": {"shift_eV": 0.13, "weight_kept_percent": 97, "on_the_dopant_percent": 1.5}, "valence_edge": {"note": "It isn't well defined, since the dopant spreads its weight over levels that lie well apart.", "split_between": [{"shift_eV": -0.154, "weight_percent": 54}, {"shift_eV": 0.179, "weight_percent": 8}, {"shift_eV": 0.517, "weight_percent": 25}]}, "gap_between_the_cell's_filled_and_empty_bands_at_the_k_points_run_eV": 3.67, "conduction_band_at_the_level_that_one_electron_for_each_dopant_would_reach": {"slope_over_the_undoped_band's": 1.0, "with_only_the_seven_nearest_put_down_to_the_array": 1.0, "with_the_array's_own_slowing": 0.99, "weight_kept_percent": 96, "on_the_dopant_percent": 1.6, "mostly_in_its_shell": "s", "on_the_replaced_atom_when_undoped_percent": 1.4}, "scattering_potential_for_electrons_eV_ang3": 16.0, "impurity_bands_in_the_gap": [{"mean_eV": 0.38, "range_eV": [0.19, 0.52], "filled_percent": 100, "on_the_dopant_percent": 32, "on_its_neighbours_percent": 7, "can_hold_electrons": 4}], "dopant's_own_levels": [{"shell": "p", "lies": "in the gap", "mean_eV": 0.39, "range_eV": [0.21, 0.52], "filled_percent": 100, "on_the_dopant_percent": 32}], "energies_looked_at_eV": [-1.2, 7.7]}, "LAK, a meta-GGA made for gaps and bonding": {"k_mesh": "4×4×4, shifted off Γ", "spin": "It was run without spin.", "outcome": "It gives no free carriers.", "undoped_gap_eV": 3.243, "conduction_edge": {"shift_eV": 0.147, "weight_kept_percent": 97, "on_the_dopant_percent": 1.5}, "valence_edge": {"note": "It isn't well defined, since the dopant spreads its weight over levels that lie well apart.", "split_between": [{"shift_eV": -0.16, "weight_percent": 52}, {"shift_eV": 0.122, "weight_percent": 9}, {"shift_eV": 0.427, "weight_percent": 29}]}, "gap_between_the_cell's_filled_and_empty_bands_at_the_k_points_run_eV": 2.963, "conduction_band_at_the_level_that_one_electron_for_each_dopant_would_reach": {"slope_over_the_undoped_band's": 1.0, "with_only_the_seven_nearest_put_down_to_the_array": 1.0, "with_the_array's_own_slowing": 0.99, "weight_kept_percent": 96, "on_the_dopant_percent": 1.6, "mostly_in_its_shell": "p", "on_the_replaced_atom_when_undoped_percent": 1.4}, "scattering_potential_for_electrons_eV_ang3": 17.0, "impurity_bands_in_the_gap": [{"mean_eV": 0.29, "range_eV": [0.12, 0.43], "filled_percent": 100, "on_the_dopant_percent": 30, "on_its_neighbours_percent": 6, "can_hold_electrons": 4}], "dopant's_own_levels": [{"shell": "p", "lies": "in the gap", "mean_eV": 0.32, "range_eV": [0.14, 0.43], "filled_percent": 100, "on_the_dopant_percent": 31}], "energies_looked_at_eV": [-1.2, 6.9]}, "agreement": "The methods agree on the number of free carriers."}, "run_times": ["PBEsol relaxation of a doped cell in VASP, 8 runs (60 atoms): 221 to 439 s each on 8 vCPUs (AMD EPYC).", "r²SCAN relaxation of a doped cell in VASP, 2 runs (60 atoms): 1,181 to 2,209 s each on 32 vCPUs (AMD EPYC).", "r²SCAN stress of the doped cell in VASP (60 atoms): 944 s on 32 vCPUs (AMD EPYC).", "r²SCAN stress of the undoped cell in VASP (60 atoms): 1,383 s on 32 vCPUs (AMD EPYC).", "r²SCAN bands of the doped cell in VASP (60 atoms): 1,187 s on 32 vCPUs (AMD EPYC).", "r²SCAN bands of the undoped cell in VASP (60 atoms): 1,016 s on 32 vCPUs (AMD EPYC).", "TASK bands of the doped cell in VASP (60 atoms): 808 s on 32 vCPUs (AMD EPYC).", "TASK bands of the undoped cell in VASP (60 atoms): 1,125 s on 32 vCPUs (AMD EPYC).", "LAK bands of the doped cell in VASP (60 atoms): 1,056 s on 32 vCPUs (AMD EPYC).", "LAK bands of the undoped cell in VASP (60 atoms): 1,066 s on 32 vCPUs (AMD EPYC).", "HSE06 bands of the doped cell in VASP (60 atoms): 4,581 s on 32 vCPUs (AMD EPYC).", "HSE06 bands of the undoped cell in VASP (60 atoms): 4,177 s on 32 vCPUs (AMD EPYC)."]}